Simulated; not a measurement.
{"series": "Cu(CH3C(O)CHC(CH2)O)(P(CH3)3)* → Cu(P(CH3)3)* + CH3C(O)CHC(CH2)O*, on the clean faces of conductors", "what_changes": "the face", "about": "These values are gathered from the members' own records, and the series may have further members that aren't given here. A pair of members is compared in the methods that have both. The methods disagree on it if two put it in opposite orders, each by more than any stated margin, and it's otherwise too close to tell if one is within that margin. Signs are counted likewise. A percentage is null where the mean size is within the margin. Agreement between methods doesn't show that they're right.", "quantities": [{"quantity": "the reaction's energy, in eV", "methods_and_checks": ["Plane-wave PAW DFT. rev-vdW-DF2 made the structures and vibrations, from starts that learned potentials proposed, and r²SCAN+rVV10, optB88-vdW and RPBE are single points on those structures. optB88-vdW is close kin to rev-vdW-DF2, so their agreement shows little, and RPBE has no dispersion, so it binds large fragments too weakly. A star marks what is adsorbed. Each fragment is alone in its cell on a clean face, where a film that grows is crowded and rough. Energies are electronic, with no zero-point energy unless they say so. Against 9 binding energies of H, O and small molecules on Ru, Rh and Ir, derived from measurements, the mean absolute error was 0.33 eV (29% of the mean size) in rev-vdW-DF2, 0.49 (43%) in r²SCAN+rVV10, 0.33 (29%) in optB88-vdW and 0.29 (25%) in RPBE. In rev-vdW-DF2, all of them were too strong. RPBE's error is mostly that of NH₃ and two alkanes, which it binds too weakly or not at all. In rev-vdW-DF2, 7 differences between them of over 0.2 eV (0.61 on average) were 25% off, and 100% had the right sign. So rev-vdW-DF2 missed our pass mark (0.2 eV and 25%, with differences under 50% off and 85% right in sign). Trends between faces are barely tested. No measured case had a halogen, a precursor or a large ligand, or was on Mo or a compound. In all 26 whole reactions that were checked against tabulated enthalpies (of metal halides, carbonyls and RuO₄), all four methods put the way from the gaseous precursor to the film too far uphill, by a mean 1.6 to 1.9 eV a molecule (47% to 57% of the mean size). Their spread doesn't show this error, and how it's shared among the steps is unknown."], "members": [{"member": "Cu(111)", "r²SCAN+rVV10": 0.4, "optB88-vdW": 0.5, "RPBE": 0.32}, {"member": "η₂-CuAl(001)", "note": "Cu(CH3C(O)CHC(CH2)O)(P(CH3)3)* is 0.21 eV higher in rev-vdW-DF2 in the lowest pose found with no bond past the usual limit.", "rev-vdW-DF2": -0.34, "r²SCAN+rVV10": -0.23, "optB88-vdW": -0.32, "RPBE": -0.69}, {"member": "θ-CuAl₂(101)", "rev-vdW-DF2": -0.83, "r²SCAN+rVV10": -0.97, "optB88-vdW": -0.74, "RPBE": -0.89}]}, {"quantity": "the barrier, as the rise from the reactants to the highest of them, the top and the products, in eV", "methods_and_checks": ["Plane-wave PAW DFT. rev-vdW-DF2 made the structures and vibrations, from starts that learned potentials proposed, and r²SCAN+rVV10, optB88-vdW and RPBE are single points on those structures. optB88-vdW is close kin to rev-vdW-DF2, so their agreement shows little, and RPBE has no dispersion, so it binds large fragments too weakly. A star marks what is adsorbed. Each fragment is alone in its cell on a clean face, where a film that grows is crowded and rough. Energies are electronic, with no zero-point energy unless they say so. Against 15 barriers of small molecules on Ru, Rh, Ir and NiAl, derived from measurements (three are those of functionals that match molecular beams, one of them RPBE), the mean absolute error was 0.41 eV (46% of the mean size) in rev-vdW-DF2, 0.50 (55%) in r²SCAN+rVV10, 0.35 (39%) in optB88-vdW and 0.16 (18%) in RPBE. On average rev-vdW-DF2 put the 7 from the gas 0.56 eV (77%) too low, the 5 splittings on the surface 0.29 eV (31%) too low and the 3 recombinations 0.28 eV (22%) too high. In rev-vdW-DF2, 29 differences between them of over 0.2 eV (0.87 on average) were 58% off, and 86% had the right sign. So rev-vdW-DF2 missed our pass mark (0.2 eV and 25%, with differences under 50% off and 85% right in sign). RPBE met it. Trends between faces are barely tested. No measured case had a halogen, a precursor or a large ligand, or was on Mo or a silicide. In all 26 whole reactions that were checked against tabulated enthalpies (of metal halides, carbonyls and RuO₄), all four methods put the way from the gaseous precursor to the film too far uphill, by a mean 1.6 to 1.9 eV a molecule (47% to 57% of the mean size). Their spread doesn't show this error, and how it's shared among the steps is unknown."], "members": [{"member": "Cu(111)", "r²SCAN+rVV10": 0.4, "optB88-vdW": 0.5}, {"member": "η₂-CuAl(001)", "note": "The Cu–O distance is already 2.51 Å in the minimum before this saddle, as such a bond is stretched in the reactant too. Cu(CH3C(O)CHC(CH2)O)(P(CH3)3)* is 0.21 eV higher in rev-vdW-DF2 in the lowest pose found with no bond past the usual limit.", "rev-vdW-DF2": 0.14, "r²SCAN+rVV10": 0.2, "optB88-vdW": 0.12, "RPBE": 0.0}, {"member": "θ-CuAl₂(101)", "note": "The Cu–O distance is already 2.34 Å in the minimum before this saddle, which is past what counts as a bond. On a rigid slab the saddle has no imaginary mode, so its lowest one is left out of the rates.", "r²SCAN+rVV10": 0.42, "optB88-vdW": 0.39, "RPBE": 0.02}]}]}